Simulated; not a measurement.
{"formula": "Rb3Ac2BiSe6", "space_group": "C2/m", "property": "electric field gradients and quadrupole couplings", "method": {"name": "r²SCAN+rVV10", "program": "dft", "known_error": "In our tests on 74 crystals, 83 quadrupole couplings of various elements lay typically 10% from the measured ones, and within 25% four times in five, though small ones can be far off."}, "notes": ["The gradients are for atoms at rest. Vzz is the tensor's principal value of largest size. A coupling is the size of eQVzz/h, for the isotope's tabulated quadrupole moment Q (Stone, IAEA, INDC(NDS)-0833, 2021, and for Bi arXiv:2503.19488). A site's number counts its element's sites in the structure's order. The gradients are calculated with harder PAW data than usual, which can change the gradients at elements other than Bi by about a tenth.", "Spin–orbit coupling is left out, which can move the gradients at and beside Bi. In our tests it moved some heavy elements' by next to nothing, and Bi's in Bi₂Se₃ by over half.", "The remaining notes are on the crystal's structure and ground state.", "Without spin–orbit coupling, the gap in r²SCAN+rVV10 of a compound of Pb, Bi or Po can be far wider than the real one, as it is in PbTe and Bi₂Te₃.", "With spin–orbit coupling a gap in r²SCAN+rVV10 is usually too narrow, so it needn't be nearer the real one than the gap without."], "structure": {"cell": {"a": 7.762, "b": 13.444, "c": 8.341, "beta": 108.1}, "sites": [["Rb", "2a", 0, 0, 0], ["Rb", "4g", 0, 0.3328, 0], ["Bi", "2d", 0, 0.5, 0.5], ["Ac", "4h", 0, 0.1666, 0.5], ["Se", "4i", 0.2482, 0, 0.7093], ["Se", "8j", 0.2307, 0.3391, 0.7093]], "relaxed_in": "r²SCAN+rVV10", "starting_structure": "a calculated one from the Alexandria database"}, "values": {"sites": {"Rb1": {"Vzz_1e21_V_per_m2": -4.05, "asymmetry": 0.34, "isotope": "87Rb", "quadrupole_coupling_size_MHz": 13.1, "highest_NQR_line_MHz": 6.67}, "Rb2": {"Vzz_1e21_V_per_m2": -3.64, "asymmetry": 0.06, "isotope": "87Rb", "quadrupole_coupling_size_MHz": 11.7, "highest_NQR_line_MHz": 5.88}, "Bi": {"Vzz_1e21_V_per_m2": -5.56, "asymmetry": 0.04, "Vzz_axis": "at 55° to its shortest bond (to Se)", "isotope": "209Bi", "quadrupole_coupling_size_MHz": 56.7, "highest_NQR_line_MHz": 9.45}, "Ac": {"Vzz_1e21_V_per_m2": 11.8, "asymmetry": 0.01}, "Se1": {"Vzz_1e21_V_per_m2": 15.3, "asymmetry": 0.03}, "Se2": {"Vzz_1e21_V_per_m2": 15.3, "asymmetry": 0.04}}}, "ground_state": {"method": "r²SCAN+rVV10", "program": "dft", "energy_above_hull_meV_per_atom": 7, "magnetic_order": "none"}, "notes_on_the_results": {"notes": ["By Löwdin's projections, Bi's p orbital along the axis of Vzz holds 0.75 electrons, and the two across it 0.71 each on average. These counts move charge from anions to cations, so they compare only between sites with like neighbours, and to about 0.03 electron. In our tests an imbalance of under 0.2 electron followed the gradient poorly."]}, "run_times": {"this_property": ["r²SCAN+rVV10 single point with electric field gradients (12 atoms, 100 k-points, 800 eV cutoff): 48 s on 16 vCPUs (Intel Xeon).", "r²SCAN+rVV10 single point (12 atoms, 100 k-points): 29 s on 16 vCPUs (Intel Xeon).", "Together these used 21 vCPU-minutes."]}}